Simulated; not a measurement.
{"formula": "K4HgF6", "space_group": "R-3c", "property": "relaxed structure and formation energy", "method": {"name": "r²SCAN", "program": "dft", "known_error": "On oxides and halides in our tests, it missed measured formation enthalpies by 0.07 eV per atom and volumes by 1% on average. Its competing phases and elements may have used any of our builds. Put on one zero, their energies agreed within 0.13 meV per atom in nine of ten, but about one magnetic run in fifty ended in another state."}, "notes": ["A learned potential took the relaxation's first steps, and DFT finished it. No distortion of lower symmetry was looked for, except any that an order of spins or orbitals brings, so the crystal may be unstable against one.", "The values with spin–orbit coupling rest on a further run, with no atom moved. All the others leave it out.", "The hull is built from a list of measured and predicted phases of these elements, in the same method. Most of those were relaxed by a learned potential and then loosely by DFT, which in a few left the potential's cell as it was.", "A label such as K1 counts that element's sites, in the structure's order.", "The formation energy is relative to bcc K, solid Hg and F₂ molecules.", "Our list of phases has no other structure of this formula, so none was compared.", "The gap of a halide in r²SCAN is typically 25 to 35% too narrow, by our tests."], "values": {"formation_energy_eV_per_atom": -2.587, "energy_above_hull_meV_per_atom": 11, "cohesive_energy_eV_per_atom": 3.42, "band_gap_eV": 3.74, "gap_is_direct": false, "least_direct_gap_eV": 3.86, "density_g_per_cm3": 3.97, "volume_Å3_per_atom": 17.93, "magnetic_order": "none", "formation_energy_with_spin_orbit_eV_per_atom": -2.582, "band_gap_with_spin_orbit_eV": 3.65, "least_direct_gap_with_spin_orbit_eV": 3.75, "dimensions_of_bonding": 3, "is_polar": false, "nearest_neighbours_Å": {"Hg–F": 2.3, "K–F": 2.62}, "neighbours": {"K1": "6 F at 2.62 Å [distorted KF₆ trigonal prism]", "K2": "8 F at 2.69 to 2.95 Å", "Hg": "6 F at 2.30 Å [HgF₆ octahedron]", "F": "1 Hg at 2.30 Å and 5 K at 2.62 to 2.95 Å"}, "shortest_distances_of_other_pairs_Å": {"K–Hg": 3.2, "K–K": 3.79}, "lowest_mixture_of_other_formulas": [{"formula": "K2HgF4", "space_group": "Pbam", "share_of_atoms": 0.636, "formation_energy_eV_per_atom": -2.409, "structure_is_by_analogy": true}, {"formula": "KF", "space_group": "Fm-3m", "share_of_atoms": 0.364, "formation_energy_eV_per_atom": -2.929, "structure_is_from": "the Materials Project"}], "energy_above_that_mixture_meV_per_atom": 11}, "structure": {"cell": {"a": 10.325, "c": 12.816}, "sites": [["K", "6a", 0, 0, 0.25], ["K", "18e", 0.3668, 0, 0.25], ["Hg", "6b", 0, 0, 0], ["F", "36f", 0.0284, 0.1927, 0.3943]], "relaxed_in": "r²SCAN", "before_relaxation": {"source": "a calculated one from the Alexandria database", "space_group": "R-3c", "cell": {"a": 10.587, "c": 13.005}, "sites": [["K", "6a", 0, 0, 0.25], ["K", "18e", 0.3631, 0, 0.25], ["Hg", "6b", 0, 0, 0], ["F", "36f", 0.0307, 0.1925, 0.3941]]}}, "notes_on_the_results": {"notes": ["The relaxed crystal is itself among the listed phases, one from Alexandria.", "No moments survive from a start with parallel spins.", "The band gap is indirect, from the zone-boundary point k = (0, 0.5, 1) to Γ. The least direct gap lies at Γ. Here k is in the reciprocal axes of the conventional cell."]}, "run_times": {"relaxation_and_ground_state": ["The learned potential PET-MAD, first guess at the structure, which DFT may not use (22 atoms): 15 s on 4 vCPUs (AMD EPYC).", "r²SCAN single point, 3 runs (22 atoms): from 8 s (3×3×3 k-mesh) to 11 s (3×3×3 k-mesh, spin-polarised) on 4 vCPUs, summing to 29 s.", "r²SCAN relaxation (22 atoms, 3×3×3 k-mesh, 5 steps): 14 s on 4 vCPUs (Intel Xeon).", "r²SCAN single point with band energies (22 atoms, 3×3×3 k-mesh, bands at 23 k-points): 4 s on 16 vCPUs (AMD EPYC).", "r²SCAN single point with band energies (22 atoms, 3×3×3 k-mesh, bands at 8 k-points): 11 s on 4 vCPUs (Intel Xeon).", "r²SCAN+SOC single point with band energies (22 atoms, 3×3×3 k-mesh, bands at 9 k-points): 7 s on 16 vCPUs (AMD EPYC).", "Together these used 7.5 vCPU-minutes."]}}